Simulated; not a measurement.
{"formula": "Ca2MnGaS5", "space_group": "Cmc2_1", "property": "orbital make-up of the electronic states", "method": {"name": "r²SCAN, with Löwdin's projections of the states", "program": "our DFT code", "known_error": "In our tests on 61 crystals, our DFT code and VASP agreed within 0.05 eV on a centre and 1 point on a share nine times in ten, but another choice of orbitals often changes a share by 10 to 60% of itself, and typically moves a centre by 0.1 eV, or by 0.3 for an early metal's d and 0.7 for a metal's p."}, "notes": ["Our DFT code projects the states on free atoms' orbitals, made orthogonal by Löwdin's method, and our own script averages over energy, so counts and shares are approximate.", "A shell's centre is the mean energy of the middle 80% of its filled states, over all its element's atoms, and its marks are the means around their 10% and 90% points. Its count includes its share of the bonds, so a formally empty shell has one too.", "Energies are from the valence-band top, and states are counted down to −12 eV, or −17 for Ga 4s, Ga 4p and S 3p. A shell may have gaps between its marks, so its centre is a mean and needn't be a level. Weight in a distant band can pull a mark far out, and the centre too.", "The shares of the highest filled and the lowest empty state are means over any states that are degenerate with them. Those within 0.3 eV can differ, since a flatter band nearby can outweigh that state.", "The rest of the states lies in shells that aren't named, such as most elements' outer s, or in no orbital, as between the atoms. Most metals' empty p shells aren't projected on, so their neighbours' counts and shares take in part of that weight.", "The empty d shell of Ca is projected on for the shares, and not for the counts.", "The d shell of Ca is wide enough to take in part of the neighbours' states, so its weight in the filled states can be too high.", "The remaining notes are on the crystal's structure and ground state.", "r²SCAN can choose the wrong magnetic order, or give one to a crystal that really has none."], "caution": "The crystal's structure or ground state is in some doubt; see the notes after the results.", "values": {"filled_shells": {"Mn 3d": {"electrons_per_atom": 5.3, "centre_eV": -3.16, "lower_mark_eV": -4.5, "upper_mark_eV": -1.3}, "Ga 4s": {"electrons_per_atom": 0.9, "centre_eV": -8.36, "lower_mark_eV": -14.0, "upper_mark_eV": -5.0}, "Ga 4p": {"electrons_per_atom": 1.7, "centre_eV": null, "lower_mark_eV": null, "upper_mark_eV": -2.5}, "S 3p": {"electrons_per_atom": 5.0, "centre_eV": -2.71, "lower_mark_eV": -4.9, "upper_mark_eV": -1.1}}, "shares_within_0.3_eV_of_the_valence_band_top_percent": {"S 3p": 65, "Mn 3d": 27, "Ca 3d": 4, "Ga 4p": 1, "the rest": 4}, "shares_within_0.3_eV_of_the_conduction_band_bottom_percent": {"S 3p": 55, "Mn 3d": 35, "Ca 3d": 3, "Ga 4p": 1, "the rest": 6}, "shares_of_the_highest_filled_state_percent": {"S 3p": 66, "Mn 3d": 26, "Ca 3d": 4, "Ga 4p": 1, "the rest": 4}, "shares_of_the_lowest_empty_state_percent": {"S 3p": 52, "Mn 3d": 37, "Ca 3d": 3, "Ga 4p": 1, "the rest": 6}}, "structure": {"cell": {"a": 3.682, "b": 17.258, "c": 11.84}, "sites": [["Ca", "4a", 0, 0.1012, 0], ["Ca", "4a", 0, 0.1214, 0.3445], ["Mn", "4a", 0, 0.2275, 0.6116], ["Ga", "4a", 0, 0.4301, 0.2042], ["S", "4a", 0, 0.054, 0.5923], ["S", "4a", 0, 0.2713, 0.977], ["S", "4a", 0, 0.2986, 0.2399], ["S", "4a", 0, 0.365, 0.6639], ["S", "4a", 0, 0.4891, 0.3711]], "relaxed_in": "r²SCAN", "starting_structure": "a calculated one from the Alexandria database"}, "ground_state": {"method": "r²SCAN", "program": "our DFT code", "energy_above_hull_meV_per_atom": 70, "magnetic_order": "antiferromagnetic"}, "notes_on_the_results": {"notes": ["Part of Ga 4p lies far down, among the s bands, which pull its lower mark down to −13.1 eV, and can pull its centre too, which comes out at −6.99 eV, so neither is given as a value.", "The remaining notes are on the crystal's structure and ground state.", "Calculated moments can open a gap as narrow as this crystal's in one that is really a metal, as r²SCAN's do in TaSe₂, though a real gap may also be wider."]}, "run_times": {"this_property": ["Our DFT code, r²SCAN single point with density of states, 2 runs (36 atoms, 48 k-points, 280-point k-mesh for the density of states, spin-polarised): 5.8 to 6.2 min each on 16 vCPUs (AMD EPYC).", "Of these, the runs added for the analysis of the shells (methods run: r²SCAN) used 99 vCPU-minutes.", "Of these, the runs added for the analysis of the band edges (methods run: r²SCAN) used 94 vCPU-minutes.", "A calculation may also rest on runs that weren't added for it."]}}